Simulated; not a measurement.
{"formula": "CaY2HfAs4", "space_group": "P2/m", "property": "band gap", "method": {"name": "HSE06, without phonons or spin–orbit coupling", "program": "dft", "known_error": "In our tests HSE06 closed several narrow gaps, of up to 0.3 eV, and an optical one of 0.75 eV. A zero can also be false where the real crystal has a lower symmetry."}, "values": {"band_gap_eV": 0.0}, "structure": {"cell": {"a": 6.976, "b": 4.045, "c": 7.057, "beta": 109.02}, "sites": [["Ca", "1a", 0, 0, 0], ["Y", "1e", 0.5, 0.5, 0], ["Y", "1g", 0.5, 0, 0.5], ["Hf", "1f", 0, 0.5, 0.5], ["As", "2m", 0.237, 0, 0.7352], ["As", "2n", 0.245, 0.5, 0.2622]], "relaxed_in": "r²SCAN", "starting_structure": "a calculated one from the Alexandria database"}, "ground_state": {"method": "r²SCAN", "program": "dft", "energy_above_hull_meV_per_atom": 57, "band_gap_eV": 0.0, "band_gap_with_spin_orbit_eV": 0.0, "magnetic_order": "none"}, "run_times": {"this_property": ["HSE06 single point with band energies (8 atoms, 80 k-points, bands at 7 k-points): 28 s on 16 vCPUs (AMD EPYC)."]}}